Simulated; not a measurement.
{"formula": "Mg2Ag2Au3", "space_group": "C2/m", "property": "Bader charges", "method": {"name": "r²SCAN, with Bader's analysis of the density", "program": "our DFT code", "known_error": "In our tests on over 100 crystals, our DFT code's and VASP's mean charges of an element differed by 0.01 e in the median, and by about 0.3 e at most, in perchlorates, where our DFT code's match a calculation with all the electrons."}, "notes": ["Sites are numbered by element in the order of the structure's list, and are given only where an element's atoms differ by 0.05 e or more.", "A Bader charge is not an oxidation state: in a salt it's usually smaller, and in an alloy it also counts how the atoms share the space.", "Our own script averages the atoms' charges, and gives any maximum of the density on a bond between two like atoms of a non-metal or metalloid to those atoms.", "Electrons between the atoms, as in an electride, count as an atom's unless the density has a maximum there.", "The values leave out spin–orbit coupling."], "values": {"mean_charges_e": {"Mg": 1.61, "Ag": -0.46, "Au": -0.77}, "charges_of_unlike_sites_e": {"Au1": -0.71, "Au2": -0.8}, "mean_basin_volumes_Å3": {"Mg": 6.0, "Ag": 21.4, "Au": 22.5}}, "structure": {"cell": {"a": 9.184, "b": 4.09, "c": 6.575, "beta": 97.85}, "sites": [["Mg", "4i", 0.4234, 0, 0.2629], ["Ag", "4i", 0.1392, 0, 0.4286], ["Au", "2a", 0, 0, 0], ["Au", "4i", 0.2831, 0, 0.8461]], "relaxed_in": "r²SCAN", "starting_structure": "a calculated one from the Alexandria database"}, "ground_state": {"method": "r²SCAN", "program": "our DFT code", "energy_above_hull_meV_per_atom": 52, "magnetic_order": "none"}, "run_times": {"this_property": ["Our DFT code, r²SCAN single point with Bader charges (7 atoms, 768 k-points): 22 s on 16 vCPUs (AMD EPYC)."]}}